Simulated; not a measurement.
{"formula": "C12H12N2O5", "space_group": "P-1", "property": "electric field gradients and quadrupole couplings", "method": {"name": "r²SCAN+rVV10", "program": "dft", "known_error": "In our tests on 74 crystals, 83 quadrupole couplings of various elements lay typically 10% from the measured ones, and within 25% four times in five, though small ones can be far off."}, "notes": ["The gradients are for atoms at rest. Vzz is the tensor's principal value of largest size. A coupling is the size of eQVzz/h, for the isotope's tabulated quadrupole moment Q (Stone, IAEA, INDC(NDS)-0833, 2021). A site's number counts its element's sites in the structure's order.", "Our tests had no ²H, and no ¹⁴N in a molecule. Where water or a CH₃, NH₃ or NH₄ group turns, a measured coupling is an average, and can be far smaller.", "The remaining notes are on the crystal's structure and ground state.", "In a crystal of molecules, the gap in r²SCAN+rVV10 was typically 35 to 45% narrower than by G₀W₀ in our tests."], "caution": "Some of these results are doubtful; see the notes after them.", "structure": {"cell": {"a": 5.156, "b": 8.616, "c": 12.755, "alpha": 79.66, "beta": 80.38, "gamma": 85.48}, "sites": [["C", "2i", 0.034, 0.1355, 0.2806], ["C", "2i", 0.035, 0.792, 0.6184], ["C", "2i", 0.0671, 0.6846, 0.4241], ["C", "2i", 0.0734, 0.6335, 0.3269], ["C", "2i", 0.0755, 0.8889, 0.8959], ["C", "2i", 0.1229, 0.3105, 0.7351], ["C", "2i", 0.1332, 0.207, 0.5423], ["C", "2i", 0.3244, 0.8418, 0.947], ["C", "2i", 0.3223, 0.2024, 0.703], ["C", "2i", 0.3269, 0.1503, 0.6068], ["C", "2i", 0.3442, 0.7117, 0.7949], ["C", "2i", 0.4309, 0.6919, 0.9034], ["H", "2i", 0.036, 0.0161, 0.8771], ["H", "2i", 0.0334, 0.6634, 0.6403], ["H", "2i", 0.0989, 0.1641, 0.0539], ["H", "2i", 0.2197, 0.6413, 0.4722], ["H", "2i", 0.2298, 0.5521, 0.2986], ["H", "2i", 0.2341, 0.8212, 0.5784], ["H", "2i", 0.2841, 0.8235, 0.0347], ["H", "2i", 0.335, 0.5877, 0.9522], ["H", "2i", 0.3578, 0.3325, 0.1024], ["H", "2i", 0.4655, 0.9342, 0.9194], ["H", "2i", 0.472, 0.1597, 0.7525], ["H", "2i", 0.4801, 0.0649, 0.5818], ["O", "2i", 0.046, 0.5319, 0.1394], ["O", "2i", 0.1545, 0.1491, 0.4497], ["O", "2i", 0.2261, 0.0463, 0.2649], ["O", "2i", 0.2906, 0.3095, 0.8914], ["O", "2i", 0.4302, 0.6426, 0.7203], ["N", "2i", 0.1222, 0.3661, 0.8353], ["N", "2i", 0.1321, 0.824, 0.7951]], "relaxed_in": "r²SCAN+rVV10", "starting_structure": "a measured one from the Crystallography Open Database"}, "values": {"sites": {"C1": {"Vzz_1e21_V_per_m2": 3.51, "asymmetry": 0.61}, "C2": {"Vzz_1e21_V_per_m2": 4.15, "asymmetry": 0.16}, "C3": {"Vzz_1e21_V_per_m2": 1.96, "asymmetry": 0.32}, "C4": {"Vzz_1e21_V_per_m2": 3.54, "asymmetry": 0.25}, "C5": {"Vzz_1e21_V_per_m2": 3.52, "asymmetry": 0.15}, "C6": {"Vzz_1e21_V_per_m2": -2.72, "asymmetry": 0.96}, "C7": {"Vzz_1e21_V_per_m2": -3.78, "asymmetry": 0.09}, "C8": {"Vzz_1e21_V_per_m2": 0.95, "asymmetry": 0.98}, "C9": {"Vzz_1e21_V_per_m2": 3.6, "asymmetry": 0.27}, "C10": {"Vzz_1e21_V_per_m2": 2.23, "asymmetry": 0.3}, "C11": {"Vzz_1e21_V_per_m2": 3.93, "asymmetry": 0.85}, "C12": {"Vzz_1e21_V_per_m2": 0.99, "asymmetry": 0.7}, "H1": {"Vzz_1e21_V_per_m2": 2.77, "asymmetry": 0.06, "isotope": "2H", "quadrupole_coupling_size_MHz": 0.192, "highest_NQR_line_MHz": 0.147}, "H2": {"Vzz_1e21_V_per_m2": 2.64, "asymmetry": 0.08, "isotope": "2H", "quadrupole_coupling_size_MHz": 0.182, "highest_NQR_line_MHz": 0.14}, "H3": {"Vzz_1e21_V_per_m2": 2.64, "asymmetry": 0.06, "isotope": "2H", "quadrupole_coupling_size_MHz": 0.183, "highest_NQR_line_MHz": 0.14}, "H4": {"Vzz_1e21_V_per_m2": 2.91, "asymmetry": 0.09, "isotope": "2H", "quadrupole_coupling_size_MHz": 0.201, "highest_NQR_line_MHz": 0.155}, "H5": {"Vzz_1e21_V_per_m2": 2.67, "asymmetry": 0.03, "isotope": "2H", "quadrupole_coupling_size_MHz": 0.185, "highest_NQR_line_MHz": 0.14}, "H6": {"Vzz_1e21_V_per_m2": 2.65, "asymmetry": 0.07, "isotope": "2H", "quadrupole_coupling_size_MHz": 0.183, "highest_NQR_line_MHz": 0.141}, "H7": {"Vzz_1e21_V_per_m2": 2.83, "asymmetry": 0.01, "isotope": "2H", "quadrupole_coupling_size_MHz": 0.195, "highest_NQR_line_MHz": 0.147}, "H8": {"Vzz_1e21_V_per_m2": 2.63, "asymmetry": 0.01, "isotope": "2H", "quadrupole_coupling_size_MHz": 0.182, "highest_NQR_line_MHz": 0.137}, "H9": {"Vzz_1e21_V_per_m2": 2.83, "asymmetry": 0.02, "isotope": "2H", "quadrupole_coupling_size_MHz": 0.195, "highest_NQR_line_MHz": 0.147}, "H10": {"Vzz_1e21_V_per_m2": 2.73, "asymmetry": 0.03, "isotope": "2H", "quadrupole_coupling_size_MHz": 0.189, "highest_NQR_line_MHz": 0.143}, "H11": {"Vzz_1e21_V_per_m2": 2.84, "asymmetry": 0.02, "isotope": "2H", "quadrupole_coupling_size_MHz": 0.196, "highest_NQR_line_MHz": 0.148}, "H12": {"Vzz_1e21_V_per_m2": 2.81, "asymmetry": 0.05, "isotope": "2H", "quadrupole_coupling_size_MHz": 0.194, "highest_NQR_line_MHz": 0.148}, "O1": {"Vzz_1e21_V_per_m2": -21.9, "asymmetry": 0.72, "isotope": "17O", "quadrupole_coupling_size_MHz": 13.6, "highest_NQR_line_MHz": 3.76}, "O2": {"Vzz_1e21_V_per_m2": 17.0, "asymmetry": 0.64, "isotope": "17O", "quadrupole_coupling_size_MHz": 10.5, "highest_NQR_line_MHz": 2.96}, "O3": {"Vzz_1e21_V_per_m2": -16.3, "asymmetry": 0.02, "isotope": "17O", "quadrupole_coupling_size_MHz": 10.1, "highest_NQR_line_MHz": 3.03}, "O4": {"Vzz_1e21_V_per_m2": -22.0, "asymmetry": 0.71, "isotope": "17O", "quadrupole_coupling_size_MHz": 13.6, "highest_NQR_line_MHz": 3.78}, "O5": {"Vzz_1e21_V_per_m2": -15.4, "asymmetry": 0.05, "isotope": "17O", "quadrupole_coupling_size_MHz": 9.52, "highest_NQR_line_MHz": 2.85}, "N1": {"Vzz_1e21_V_per_m2": -2.46, "asymmetry": 0.14, "Vzz_axis": "at 61° to its shortest bond (to O)", "isotope": "14N", "quadrupole_coupling_size_MHz": 1.22, "highest_NQR_line_MHz": 0.956}, "N2": {"Vzz_1e21_V_per_m2": -6.65, "asymmetry": 0.11, "Vzz_axis": "at 88° to its shortest bond (to C)", "isotope": "14N", "quadrupole_coupling_size_MHz": 3.29, "highest_NQR_line_MHz": 2.56}}}, "ground_state": {"method": "r²SCAN+rVV10", "program": "dft", "energy_above_hull_meV_per_atom": 316, "magnetic_order": "none"}, "notes_on_the_results": {"notes": ["By Löwdin's projections, N1's p orbital along the axis of Vzz holds 1.13 electrons, and the two across it 1.06 each on average; N2's p orbital along the axis of Vzz holds 1.53 electrons, and the two across it 1.19 each on average. These counts move charge from anions to cations, so they compare only between sites with like neighbours, and to about 0.03 electron. In our tests such counts followed large changes of a gradient, but not always those of about 10%.", "Where the asymmetry is near 1, Vzz's sign and axis say little.", "The remaining notes are on the crystal's structure and ground state.", "Its volume ends 6% smaller than in the measured structure from which it began. The calculation leaves out thermal and zero-point expansion."]}, "run_times": {"this_property": ["r²SCAN+rVV10 single point with electric field gradients (62 atoms, 84 k-points): 27 s on 16 vCPUs (AMD EPYC).", "r²SCAN+rVV10 single point (62 atoms, 84 k-points): 49 s on 16 vCPUs (AMD EPYC).", "Together these used 20 vCPU-minutes."]}}